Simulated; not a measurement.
{"formula": "Ba3SrTe4", "space_group": "Cmmm", "property": "dielectric response", "method": {"name": "r²SCAN perturbation theory for the field, and r²SCAN+rVV10 finite displacements for the vibrations, at 0 K", "program": "dft", "known_error": "In our tests against measurements, in r²SCAN, electronic permittivities of main-group and closed-shell compounds were typically 4% too high (65 crystals), and static ones under 20 were 4% off (85, mostly measured at room temperature)."}, "notes": ["The indices and the reflectance, at normal incidence, hold well below the gap and above the vibrations, and the polarisability is by Clausius and Mossotti's relation. A single permittivity is a mean over directions, and the single index and the reflectance follow from the mean electronic permittivity. The principal indices are listed lowest first, and the birefringence is their spread.", "Tensors have x along a and y in the plane of a and b, and a Born tensor is that of the atom at its site's listed position, with a row for each direction of the field. An element's sites are numbered in the structure's order.", "The listed frequencies are harmonic, at Γ and transverse, with each degenerate set given once. Stability away from Γ wasn't calculated.", "The values leave out spin–orbit coupling.", "The remaining notes are on the crystal's structure and ground state.", "The gap in r²SCAN+rVV10 is typically 20 to 30% too narrow, by our tests.", "With spin–orbit coupling a gap in r²SCAN+rVV10 is usually too narrow, so it needn't be nearer the real one than the gap without."], "values": {"static_permittivity": 11.1, "electronic_permittivity": 5.39, "ionic_permittivity": 5.66, "refractive_index": 2.32, "principal_refractive_indices": [2.32, 2.321, 2.322], "birefringence": 0.002, "reflectance_below_the_gap": 0.158, "electronic_polarisability_Å3_per_formula_unit": 47.2, "static_permittivity_tensor": [[11.1, 0, 0], [0, 11.1, 0], [0, 0, 11.0]], "electronic_permittivity_tensor": [[5.39, 0, 0], [0, 5.39, 0], [0, 0, 5.38]], "born_charges_e": [{"site": "Ba1", "mean": 2.53, "tensor": [[2.56, 0, 0], [0, 2.54, 0], [0, 0, 2.5]]}, {"site": "Ba2", "mean": 2.51, "tensor": [[2.51, -0.04, 0], [-0.04, 2.51, 0], [0, 0, 2.51]]}, {"site": "Sr", "mean": 2.4, "tensor": [[2.37, 0, 0], [0, 2.4, 0], [0, 0, 2.42]]}, {"site": "Te1", "mean": -2.48, "tensor": [[-2.48, 0, 0], [0, -2.49, 0], [0, 0, -2.47]]}, {"site": "Te2", "mean": -2.5, "tensor": [[-2.5, 0, 0], [0, -2.48, 0], [0, 0, -2.5]]}], "infrared_active_frequencies_cm-1": [43, 44, 68, 76, 77, 78, 99, 101, 102, 109, 109, 114, 124, 126], "permittivity_that_each_adds": [0.01, 0.01, 0.02, 0.12, 0.06, 0.13, 1.27, 1.43, 1.28, 0.49, 0.47, 0.27, 0.04, 0.06], "other_optical_frequencies_cm-1": [76, 77, 78, 89, 90, 99, 107], "highest_polar_longitudinal_frequency_cm-1": 148}, "structure": {"cell": {"a": 9.805, "b": 13.864, "c": 4.901}, "sites": [["Ba", "2a", 0, 0, 0], ["Ba", "4f", 0.25, 0.25, 0.5], ["Sr", "2b", 0.5, 0, 0], ["Te", "4h", 0.2585, 0, 0.5], ["Te", "4i", 0, 0.2543, 0]], "relaxed_in": "r²SCAN+rVV10", "starting_structure": "a calculated one from the Alexandria database"}, "ground_state": {"method": "r²SCAN+rVV10", "program": "dft", "energy_above_hull_meV_per_atom": 9, "magnetic_order": "none"}, "notes_on_the_results": {"notes": ["Of the 5.66 that the ions add to the mean permittivity, 1.43 comes from the vibration at 101 cm⁻¹ (kinetic energy 37% Te, 33% Sr and 30% Ba), 1.28 from that at 102 cm⁻¹ (50% Sr, 39% Te and 11% Ba) and 1.27 from that at 99 cm⁻¹ (41% Te, 40% Ba and 19% Sr). The lowest vibration that adds 0.1 or more is at 76 cm⁻¹ (60% Ba and 33% Sr), and adds 0.12. The polar vibrations' mean frequency, weighted by what each adds and taken over inverse squares, is 101 cm⁻¹.", "The lowest optical vibration's kinetic energy is 52% Te and 41% Ba, and the highest one's 54% Sr and 45% Ba.", "The structure's symmetry forbids piezoelectricity."]}, "run_times": {"this_property": ["r²SCAN+rVV10 finite-difference Γ-point phonons with their ground state (8 atoms, 54 k-points): 41 s on 16 vCPUs (AMD EPYC).", "r²SCAN DFPT permittivity and Born charges with their ground state (8 atoms, 54 k-points, further k-points of its own for the field's response): 26 s on 16 vCPUs (AMD EPYC).", "Together these used 18 vCPU-minutes."]}}